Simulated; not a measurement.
{"formula": "Cs4TlI5", "space_group": "I4", "property": "Bader charges", "method": {"name": "r²SCAN+rVV10, with Bader's analysis of the density", "program": "our DFT code", "known_error": "In our tests on over 100 crystals, our DFT code's and VASP's mean charges of an element differed by 0.01 e in the median, and by about 0.3 e at most, in perchlorates, where our DFT code's match a calculation with all the electrons."}, "notes": ["A Bader charge is not an oxidation state: in a salt it's usually smaller, and in an alloy it also counts how the atoms share the space.", "Our own script averages the atoms' charges, and gives any maximum of the density on a bond between two like atoms of a non-metal or metalloid to those atoms.", "The values leave out spin–orbit coupling.", "The remaining notes are on the crystal's structure and ground state.", "Without spin–orbit coupling, the gap in r²SCAN+rVV10 of a halide of Tl or Pb is typically about 10% too narrow.", "With spin–orbit coupling a gap in r²SCAN+rVV10 is usually too narrow, so it needn't be nearer the real one than the gap without."], "structure": {"cell": {"a": 11.886, "c": 7.568}, "sites": [["Cs", "8c", 0.0941, 0.3003, 0], ["Tl", "2a", 0, 0, 0.4955], ["I", "2a", 0, 0, 0.0388], ["I", "8c", 0.0958, 0.2834, 0.5001]], "relaxed_in": "r²SCAN+rVV10", "starting_structure": "a calculated one from the Alexandria database"}, "values": {"mean_charges_e": {"Cs": 0.81, "Tl": 0.61, "I": -0.77}, "mean_basin_volumes_Å3": {"Cs": 41.9, "Tl": 37.5, "I": 61.5}}, "ground_state": {"method": "r²SCAN+rVV10", "program": "our DFT code", "energy_above_hull_meV_per_atom": 49, "magnetic_order": "none"}, "notes_on_the_results": {"notes": ["The basins leave out 4% of the cell, where the density is under 0.001 electrons per bohr³."]}, "run_times": {"this_property": ["Our DFT code, r²SCAN+rVV10 single point with Bader charges (10 atoms, 96 k-points): 91 s on 4 vCPUs (Intel Xeon)."]}}